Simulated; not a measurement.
{"property": "migration barrier, by several methods", "host": "HfSiO4", "host_structure": "zircon-type", "defect": "interstitial Ag", "charge": 0, "unpaired_electrons": 1, "definition": "The highest point of the lowest path that was found on which the guest can travel without end in at least one direction, counted from the defect's lowest form (a form is a relaxed local minimum), at a fixed charge and spin. As for diffusion in equilibrium, the path needn't pass through that form, though a guest that starts there has to get out of it first. The guest may take a host atom's site while that atom stays beside it (within 3.3 Å for the lowest form, unless the path has a lower one, and about 4.7 Å on the way, or 0.3 Å more in the larger cell). It leaves out the energy to form the defect, and any trapping at others. That path is r²SCAN's, for travel along [0 0 1]. A rough first look in r²SCAN tried the charges +2, +1 and 0. This one was taken as the lowest of those over part of the gap. It needn't be the stable one at a given Fermi level.", "in_every_method": "The structures are r²SCAN's, in fixed supercells on the host's r²SCAN lattice, and the other methods' values are at those. A method shares the doubts of those that it builds on. There is no zero-point, thermal or spin–orbit term, and the two functionals have no added dispersion term. The number of unpaired electrons is held.", "check_against_measurements": "The only measured barriers of interstitials in oxides were of H, Li and He in TiO₂, SnO₂ and In₂O₃. The methods agreed far better with each other than with those. The search can miss a lower form or path, which no later method would mend, and a measured barrier can include trapping or be along a harder direction.", "methods": [{"method": "r²SCAN", "program": "dft", "how": "Plane-wave PAW DFT, on the host's r²SCAN lattice, with the supercell fixed and all atoms free. Forms were relaxed from many starts and joined by climbing-image elastic bands, in r²SCAN at 420 eV, in 96 sites with one mean-value k-point. The search then went on from its low forms and hops in 324 sites with the Γ point. In all it took 81 relaxations and 65 bands in r²SCAN. r²SCAN's barrier is from single points on the deciding structures, at 520 eV with one mean-value k-point. Those runs were made earlier, and aren't among the times below.", "known_error": "It missed 5 measured barriers in oxides by 0.42 eV on average (at worst 1.16 too low).", "barrier_eV": 0.08}, {"method": "HSE06", "program": "dft", "how": "r²SCAN's value, plus the change from r²SCAN to HSE06 in self-consistent single points, in 96 sites at 520 eV with one mean-value k-point.", "known_error": "It missed 5 measured barriers in oxides by 0.44 eV on average (at worst 1.17 too low).", "barrier_eV": 0.08}, {"method": "RPA+ on r²SCAN's orbitals", "program": "dft", "how": "r²SCAN's value, plus the change from r²SCAN to exact exchange with random-phase correlation and a local short-range correction, evaluated once on r²SCAN's orbitals. That is for the whole cell of 96 sites at 500 eV, without the cores' correlation, at the one k-point (½, ½, 0).", "known_error": "It missed 5 measured barriers in oxides by 0.47 eV on average (at worst 1.16 too low). Another k-point moved its change by up to 0.24 eV in a test with a small gap, and by 0.03 or less in four others.", "doubts": ["Some of these results are doubtful; see the notes after them."], "barrier_eV": 0.07, "each_run_with_its_scf": ["46.3 minutes on 32 vCPUs, with 34 GiB", "47.0 minutes on 32 vCPUs, with 34 GiB"], "notes_on_the_results": {"doubts": ["The program warned of lost_moment, as given below."]}}, {"method": "RPA+ on HSE06's orbitals", "program": "dft", "how": "HSE06's value, plus the change from HSE06 to exact exchange with random-phase correlation and a local short-range correction, evaluated once on HSE06's orbitals. That is for the whole cell of 96 sites at 500 eV, without the cores' correlation, at the one k-point (½, ½, 0).", "known_error": "It missed 5 measured barriers in oxides by 0.47 eV on average (at worst 1.16 too low). Other k-points moved its change by up to 0.05 eV in five hops in Si and Ge.", "doubts": ["Some of these results are doubtful; see the notes after them."], "barrier_eV": 0.07, "each_run_with_its_scf": ["72.6 minutes on 60 vCPUs, with 51 GiB", "61.0 minutes on 60 vCPUs, with 51 GiB"], "notes_on_the_results": {"doubts": ["The program warned of lost_moment, as given below."]}}, {"method": "CCSD(T) embedded in RPA+", "program": "dft", "how": "The value in RPA+ on HSE06's orbitals, plus the change when coupled cluster with singles, doubles and perturbative triples replaces it for 51 electrons on and around 1 Ag, 4 O and 1 Si, in the same cell and at the same k-point. It keeps about 8 to 11 virtual natural orbitals for each occupied one, with an MP2 correction for more. The rest of the crystal stays in RPA+.", "known_error": "It missed 5 measured barriers in oxides by 0.46 eV on average (at worst 1.13 too low). A larger region or more virtual orbitals moved it by up to 0.03 eV in five simple closed-shell hops.", "doubts": ["Some of these results are doubtful; see the notes after them."], "barrier_eV": 0.05, "each_run_with_its_scf_and_rpa": ["118.5 minutes on 60 vCPUs, with 68 GiB", "122.5 minutes on 60 vCPUs, with 68 GiB"], "notes_on_the_results": {"doubts": ["The region's orbitals weren't clearly set apart from the rest in both structures, so the two regions may not be alike.", "The program warned of lost_moment, as given below."]}}], "warnings_in_those_runs": {"lost_moment": "An atom or the cell lost its initial magnetic moment.", "correlation_precision": "With these settings, the correlated method runs partly below double precision."}, "structures": {"about": "r²SCAN's places in the smaller cell, in Å, of the atoms near the change, at the minimum and then at the saddle, where like atoms are paired by nearness. The saddle needn't lie beside the minimum, so the arrows needn't show a single hop, and an atom's periodic image may be nearer to the guest than the place that is shown. A star marks CCSD(T)'s region.", "unit_cell_ang": [[6.582, 0.0, 0.0], [0.0, 6.582, 0.0], [0.0, 0.0, 5.971]], "supercell_ang": [[-6.582, 6.582, 5.971], [6.582, -6.582, 5.971], [6.582, 6.582, -5.971]], "atoms": ["Ag* 0.00 0.00 0.00 → 0.06 -0.07 -0.28", "O* -1.93 -0.63 0.82 → -1.82 -0.57 0.80", "O* 2.14 -0.50 0.16 → 2.25 -0.45 0.22", "O* -0.38 -1.84 -1.34 → -0.44 -1.95 -1.36", "O* -0.26 2.15 -0.84 → -0.32 2.12 -0.78", "Si* -1.68 -1.83 -0.29 → -1.69 -1.83 -0.28", "O 0.58 1.87 1.66 → 0.57 1.74 1.64", "Hf 1.87 1.78 -0.29 → 1.89 1.76 -0.28", "Hf -1.57 1.75 1.23 → -1.54 1.71 1.22", "O 1.76 0.43 -2.17 → 1.88 0.43 -2.20", "Si 1.86 -1.70 1.22 → 1.87 -1.66 1.23", "O 0.57 -1.63 2.23 → 0.57 -1.60 2.22", "Hf 1.83 -1.68 -1.79 → 1.84 -1.67 -1.78", "Si -1.50 1.74 -1.79 → -1.52 1.73 -1.79", "O -1.46 0.44 -2.78 → -1.46 0.44 -2.79", "O -2.70 1.67 -0.69 → -2.72 1.65 -0.69", "O 1.79 -2.89 0.13 → 1.79 -2.86 0.13"]}, "run_times": ["r²SCAN single point, in the DFT code, 2 runs (97 atoms): 22 to 24 s each on 16 vCPUs (AMD EPYC).", "HSE06 single point, in the DFT code, 2 runs (97 atoms): 129 to 171 s each on 16 vCPUs (AMD EPYC).", "RPA+ single point on r²SCAN's orbitals, in the DFT code, 2 runs (97 atoms): 2,779 to 2,819 s each on 32 vCPUs (AMD EPYC).", "RPA+ single point on HSE06's orbitals, in the DFT code, 2 runs (97 atoms): 3,663 to 4,355 s each on 60 vCPUs (Intel Xeon).", "CCSD(T) within RPA+ single point on HSE06's orbitals, in the DFT code, 4 runs (97 atoms): 6,974 to 7,789 s each on 60 vCPUs (Intel Xeon)."]}